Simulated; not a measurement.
{"formula": "Li2Ca3MgSi2N6", "space_group": "C2/m", "property": "effective masses", "method": {"name": "r²SCAN without spin–orbit coupling or phonons, as the bare bands' conductivity masses, averaged over each edge's carriers at 300 K", "program": "The DFT code and BoltzTraP2 26.3.1", "known_error": "In our tests against HSE06 with spin–orbit coupling, r²SCAN's mean masses were 8% off for the electrons of 12 semiconductors and 13% off for the holes of nine, which were mostly too light."}, "notes": ["A carrier's mass is the harmonic mean over directions.", "The distance to the next band is the least at one k-point, among the states within 0.1 eV of the edge.", "Coordinates of k are in the reciprocal axes of the conventional cell.", "The remaining notes are on the crystal's structure and ground state.", "The gap in r²SCAN is typically 20 to 30% too narrow, by our tests."], "structure": {"cell": {"a": 5.923, "b": 9.778, "c": 11.719, "beta": 99.65}, "sites": [["Li", "8j", 0.1744, 0.1755, 0.5594], ["Ca", "4g", 0, 0.1823, 0], ["Ca", "8j", 0.0509, 0.3232, 0.7464], ["Mg", "4i", 0.0644, 0, 0.722], ["Si", "4i", 0.3108, 0, 0.4366], ["Si", "4i", 0.3534, 0, 0.9187], ["N", "4i", 0.3394, 0, 0.0699], ["N", "4i", 0.3942, 0, 0.5916], ["N", "8j", 0.1571, 0.1441, 0.3825], ["N", "8j", 0.2341, 0.1444, 0.8512]], "relaxed_in": "r²SCAN", "starting_structure": "a calculated one from the Open Quantum Materials Database"}, "values": {"electron_mass_mₑ": 0.97, "electron_masses_by_direction_mₑ": {"along b": 0.36, "at 8° from the normal to the bc plane": 3.5, "at 8° from c": 16}, "electron_density_of_states_mass_mₑ": 2.0, "effective_density_of_conduction_states_at_300_K_per_cm3": 7.1e+19, "conduction_bottom_at": "zone-boundary point k = (0, 1, 0)", "distance_to_the_next_conduction_band_eV": 0.32, "hole_mass_mₑ": 1.7, "hole_masses_by_direction_mₑ": {"along b": 0.94, "at 29° from [101]": 1.8, "at 8° from [10−1]": 9.2}, "hole_density_of_states_mass_mₑ": 2.7, "effective_density_of_valence_states_at_300_K_per_cm3": 1.1e+20, "valence_top_at": "zone-boundary point k = (0, 1, 0)", "distance_to_the_next_valence_band_eV": 0.16}, "ground_state": {"method": "r²SCAN", "program": "dft", "energy_above_hull_meV_per_atom": 0, "magnetic_order": "none"}, "run_times": {"this_property": ["r²SCAN single point with band energies, 6 runs (28 atoms, 32 k-points): from 10 s (bands at 256 k-points) to 23 s (bands at 282 k-points) on 16 vCPUs, summing to 92 s.", "r²SCAN single point with band energies (28 atoms, 32 k-points, bands at 1 k-point): 18 s on 4 vCPUs (Intel Xeon).", "BoltzTraP2, band interpolation and Boltzmann transport (28 atoms, 5 bands, 791 irreducible k-points): 25 s on 4 vCPUs (AMD EPYC).", "Together these used 27 vCPU-minutes."]}}